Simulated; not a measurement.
{"title": "AlCl₃(g) → AlCl₂* + Cl*, at two neighbouring atoms of a step's edge (bare Si and bare Si) on otherwise H-covered 4H-SiC(000-1) with bilayer steps", "sort": "dissociative adsorption", "process": "epitaxy on 4H-SiC from the vapour, or its doping, pretreatment or contamination", "equation": "AlCl₃(g) → AlCl₂* + Cl*", "surface": "H-covered 4H-SiC(000-1) with bilayer steps: the face that ends in C, with a strip of the top bilayer, four zigzag chains wide, that runs along ⟨11-20⟩ and repeats every eight. The slab is two atomic layers thinner between the strips. The site is at the edge that ends in atoms with one dangling bond each. At the other edge, a top atom of Si is bonded to the lower terrace, and one of C bears two H. The terraces are far narrower than an off-axis wafer's, and only one of the polytype's two sorts of bilayer is on top. Each dangling bond bears H, except at the reacting site. The site is two neighbouring atoms of a step's edge (Si and Si), which are bare. What it costs to uncover a site isn't counted. In the equation, * marks a group on the surface.", "molecules": ["aluminium trichloride"], "series": [{"series": "dissociative adsorption, as the face changes (reaction: AlCl₃(g) → AlCl₂* + Cl*; crystal: 4H-SiC; cover of the other sites: H)", "what_changes": "the face", "here": "(000-1) with bilayer steps, at two neighbouring atoms of a step's edge (bare Si and bare Si)"}, {"series": "dissociative adsorption, as the reaction changes (crystal: 4H-SiC; face: (000-1) with bilayer steps; cover of the other sites: H; at two neighbouring atoms of a step's edge (bare Si and bare Si))", "what_changes": "the reaction", "here": "AlCl₃(g) → AlCl₂* + Cl*"}, {"series": "dissociative adsorption, as the site changes (reaction: AlCl₃(g) → AlCl₂* + Cl*; crystal: 4H-SiC; face: (000-1) with bilayer steps; cover of the other sites: H)", "what_changes": "the site", "here": "at two neighbouring atoms of a step's edge (bare Si and bare Si)"}], "method": {"slab": "The slab has 6 atomic layers, and was built at the bulk's r²SCAN+rVV10 lattice constants. Its lowest two layers are held, as is the underside's ending of H. The top's reconstruction and cover were chosen, and weren't tested against others. For this record DFT relaxed all but the 96 held atoms of the slab's 230 (Si₈₀C₈₀H₇₀), in a periodic cell of 12.30 by 21.30 Å at 90° (2.62 nm²) that is 22.5 Å high.", "dft": "Plane-wave PAW DFT in our DFT code, with a cutoff of 510 eV (around which the plane waves fade out), the single k-point (0.25, 0.25), Gaussian smearing of 0.02 eV and a dipole correction. Each gas is one molecule in a box, at the same cutoff. Structures were converged on r²SCAN+rVV10's own forces, to 0.03 eV/Å unless a doubt says otherwise, by our optimiser, in which a learned potential only chooses the next point. Each energy is then a single point with a search for lower electronic states, magnetic ones included. The values in HSE06-D3(BJ), rev-vdW-DF2, RPBE and ωB97M-V are such single points on r²SCAN+rVV10's structures, and not those methods' own minima or saddles. RPBE has no dispersion term, so can put a state that dispersion binds, as it does a large adsorbed molecule, far too high.", "search": "Paths were searched with the potential PET-MAD (PET-MAD-S 1.6, learned from r²SCAN without spin), with D3(BJ) added. From 2 choices of reacting atoms it relaxed 80 poses with the bonds half made, tried to climb from 1 of them to saddles, and drove the bonds from 26 other starts, and found 26 paths, repeats included. One of the lowest paths was then tried in DFT. A lower path, or another reaction altogether, may exist. Any barrier between the gas and the path's start wasn't searched for in DFT.", "zero_point_terms": "They are harmonic, from the vibrations of 14 atoms at and around the reacting bonds, with all the others held. Each is for r²SCAN+rVV10's own states, and needn't suit a method whose value is between others.", "warnings": "The optimiser's points go through the program's interface for dynamics, which can warn of a trajectory's energy whenever the search jumps to an unrelated structure. A real change of electronic state at a given structure shows against its single point, and is then listed as a doubt."}, "known_errors": ["This sort of step missed our check against measurements. Against 3 measured activation energies of hydrides' and HCl's sticking on Si(001) and Ge(001), with zero-point terms added and the lowest of our mechanisms for each, r²SCAN+rVV10 was off by 0.33 eV on average (98% of their mean size), and too low in each. On the same structures the error was 0.26 eV (77%) in HSE06-D3(BJ), 0.21 eV (62%) in rev-vdW-DF2, 0.19 eV (57%) in RPBE. An apparent activation energy of sticking is only a rough measure of the saddle's energy from the gas.", "In 94 random steps of this kind, a second search with two to four times the tries found a path more than 0.1 eV lower, or one with no barrier, in 6, where barriers averaged 1.0 eV. Six slower ones hadn't ended, and neither search can find a mechanism that wasn't among its routes.", "On our structures, mostly of non-metals, VASP's single points repeated 133 of r²SCAN+rVV10's barriers to 0.008 eV on average (1% of their mean size), and 159 reaction energies to 0.012 eV (1%). A finer k-mesh moved such values by under 0.01 eV on average (under 1%), and by 0.17 eV at most.", "Energies are electronic ones, extrapolated to no smearing, with no zero-point, thermal or entropy terms and no spin–orbit coupling. They hold for this slab and coverage, and the slab's size wasn't varied for this case."], "doubts": ["Some of these results are doubtful; see the notes after them."], "reacting_bonds": {"site_and_mechanism": "AlCl₂ goes to a surface Si atom and Cl to the other", "bonds_to_form": ["Al231–Si18", "Cl232–Si19"], "bonds_to_break": ["Al231–Cl232"]}, "outcome": "No stable product was found. The atoms were dragged into the product's bonding, and fell out of it when they were let go.", "values": [{"quantity": "barrier", "definition": "No saddle was found, in r²SCAN+rVV10. The other methods didn't test that.", "eV": null}, {"quantity": "adsorption energy", "definition": "The energy of the path's start less that of the reactants apart. It's negative where the gas binds. In that state Si19–Cl232 formed already, though none of the step's bonds has parted. Only places near the reacting sites were searched.", "eV": {"r²SCAN+rVV10": -3.26, "HSE06-D3(BJ)": -3.75, "rev-vdW-DF2": -3.27, "RPBE": -2.21, "ωB97M-V": -3.77}, "agreement": "The slab's 4 methods with dispersion agree on the sign, and span 0.51 eV, or 16% of r²SCAN+rVV10's value. RPBE, without dispersion, has the same sign as r²SCAN+rVV10.", "zero_point_term_to_add_eV": {"r²SCAN+rVV10": 0.06}}], "notes": ["RPBE's values are less sure, since the program warned of the surface before the step (changed order)."], "states": {"about": "All of these are r²SCAN+rVV10's, unless a key names another method. An atom's number is its place in the cell, and a bonded neighbour is any atom within about 1.3 times the sum of the covalent radii, which at a saddle can be a mere contact. Energies count from the surface before the step, with any arriving gas far away. Stiff vibrations are the harmonic ones above 1300 cm⁻¹, of the atoms around the reacting bonds alone. Atoms' moments are Hirshfeld's. A slab's gap and edges are those of the whole thin slab at its k-points, surface states and underside included, so they aren't the material's own. Those points omit Γ, so they can overstate even the slab's gap, and serve only to compare states. Where a molecule has no bound empty level, its LUMO is a state of its box. The dipole is the whole cell's, and is positive where its positive end is on top.", "in_order": [{"state": "the surface before the step", "is": "a minimum", "stiff_vibrations_per_cm": [3014, 3014, 3021], "bonded_neighbours_Å": {"Si18": "C1 1.87, C2 1.87, C46 1.88", "Si19": "C3 1.87, C2 1.87, C47 1.88"}, "bader_charges_e": {"Si18": 2.15, "Si19": 2.14}, "moments_muB": {"cell": 2.0, "Si19": 0.6, "Si18": 0.6, "C2": 0.11}, "gap_eV": {"r²SCAN+rVV10": 1.71, "HSE06-D3(BJ)": 2.13}, "band_edges_from_the_vacuum_eV": {"r²SCAN+rVV10": {"highest_filled": -3.64, "lowest_empty": -1.94}, "HSE06-D3(BJ)": {"highest_filled": -3.94, "lowest_empty": -1.81}}, "dipole_e_Å": 2.48}, {"state": "the arriving gas", "is": "a molecule of AlCl₃", "lengths_Å": {"Al231–Cl232": 2.07}, "bonded_neighbours_Å": {"Al231": "Cl233 2.07, Cl234 2.07, Cl232 2.07", "Cl232": "Al231 2.07"}, "bader_charges_e": {"Al231": 2.44, "Cl232": -0.81}, "homo_lumo_gap_eV": {"r²SCAN+rVV10": 6.51, "HSE06-D3(BJ)": 7.14}}, {"state": "the path's start", "is": "a minimum", "energy_eV": -3.26, "lengths_Å": {"Al231–Si18": 2.45, "Cl232–Si19": 2.24, "Al231–Cl232": 2.44}, "stiff_vibrations_per_cm": [3011, 3015, 3022], "bonded_neighbours_Å": {"Si18": "C1 1.88, C2 1.90, C46 1.90, Al231 2.45", "Si19": "C2 1.83, C3 1.83, C47 1.86, Cl232 2.24", "Al231": "Cl234 2.13, Cl233 2.14, Cl232 2.44, Si18 2.45", "Cl232": "Si19 2.24, Al231 2.44"}, "bader_charges_e": {"Si18": 1.57, "Si19": 2.88, "Al231": 2.26, "Cl232": -0.82, "sum over the atoms from the gas": -0.25}, "gap_eV": {"r²SCAN+rVV10": 3.26, "HSE06-D3(BJ)": 3.87}, "dipole_e_Å": 1.8}, {"state": "the path's end", "is": "no minimum, but the point to which the atoms were dragged", "energy_eV": -3.11, "lengths_Å": {"Al231–Si18": 2.44, "Cl232–Si19": 2.17, "Al231–Cl232": 2.95}}]}, "structures": {"about": "Positions in Å of the reacting groups and the atoms that hold them, with the vacuum along +z. The slab is periodic in its plane, so two bonded atoms may be printed a cell apart. The minima and saddles are r²SCAN+rVV10's.", "the path's start": "C1 1.54 9.75 13.13; C2 4.61 9.80 13.12; C3 7.69 9.74 13.13; Si18 3.08 8.84 12.54; Si19 6.14 9.00 12.51; C46 3.07 8.86 10.64; C47 6.15 8.86 10.66; Al231 3.60 6.96 14.01; Cl232 6.01 7.06 13.63; Cl233 3.45 7.73 16.00; Cl234 3.26 4.86 13.96"}, "notes_on_the_results": {"doubts": ["The total spin changes between the reactants apart and the path's start. The crossing between the spin states wasn't calculated, and may lie higher or slow the step.", "The single point of the surface before the step has a force of 0.11 eV/Å, where the run that made its structure had 0.02.", "The program warned of the electronic state or energy of the surface before the step (changed order)."]}, "run_times": ["relaxations with the learned potential PET-MAD and D3(BJ) (230 atoms): 50 s on 8 vCPUs (Intel Xeon).", "r²SCAN+rVV10 relaxation in our DFT code, with the learned potential PET-MAD choosing the steps, 6 runs (230 to 234 atoms): 86 to 458 s each on 16 vCPUs (AMD EPYC).", "r²SCAN+rVV10 single point in our DFT code, with a search for lower electronic states, 8 runs (230 to 234 atoms): 268 to 395 s each on 16 vCPUs (AMD EPYC).", "search for the step's paths with the learned potential PET-MAD and D3(BJ) (234 atoms): 2,121 s on 16 vCPUs (AMD EPYC).", "r²SCAN+rVV10 relaxation of a molecule in our DFT code, with the learned potential PET-MAD choosing the steps (4 atoms): 15 s on 8 vCPUs (AMD EPYC).", "r²SCAN+rVV10 single point of a molecule in our DFT code, with a search for lower electronic states (4 atoms): 17 s on 8 vCPUs (AMD EPYC).", "r²SCAN+rVV10 search for saddles and their ends in our DFT code, with the learned potential PET-MAD choosing the steps (234 atoms): 1,455 s on 16 vCPUs (AMD EPYC).", "rev-vdW-DF2 single point of a molecule in our DFT code, with a search for lower electronic states (4 atoms): 14 s on 8 vCPUs (AMD EPYC).", "RPBE single point of a molecule in our DFT code, with a search for lower electronic states (4 atoms): 5 s on 8 vCPUs (AMD EPYC).", "HSE06-D3(BJ) single point of a molecule in our DFT code, with a search for lower electronic states (4 atoms): 14 s on 8 vCPUs (AMD EPYC).", "ωB97M-V single point of a molecule in our DFT code, with a search for lower electronic states (4 atoms): 46 s on 8 vCPUs (AMD EPYC).", "rev-vdW-DF2 single point in our DFT code, with a search for lower electronic states, 2 runs (230 to 234 atoms): 165 to 230 s each on 16 vCPUs (AMD EPYC).", "RPBE single point in our DFT code, with a search for lower electronic states, 2 runs (230 to 234 atoms): 129 to 151 s each on 16 vCPUs (AMD EPYC).", "HSE06-D3(BJ) single point in our DFT code, with a search for lower electronic states, 2 runs (230 to 234 atoms): 25 to 31 s each on one H200.", "ωB97M-V single point in our DFT code, with a search for lower electronic states, 2 runs (230 to 234 atoms): 79 to 98 s each on one H200.", "r²SCAN+rVV10 force constants by finite differences in our DFT code (4 atoms): 72 s on 8 vCPUs (AMD EPYC).", "r²SCAN+rVV10 force constants by finite differences in our DFT code, 2 runs (230 to 234 atoms): 1,789 to 2,505 s each on 16 vCPUs (AMD EPYC).", "search for the lowest product with the learned potential PET-MAD and D3(BJ) (234 atoms): 407 s on 16 vCPUs (AMD EPYC)."]}